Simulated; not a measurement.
{"material": "amorphous SiO₂/largely crystalline HfO₂ with an oxide layer of 75% Lu and 25% Ho", "family": "dipole layers between amorphous silica and largely crystalline hafnia", "design": {"dopant": "Ho", "codopant": "Lu", "share": 75}, "added_cations_1e14_per_cm2": {"Ho": 1.81, "Lu": 5.44}, "method": "Learned potentials made this structure. NEP89 quenched the two films, and PET-MAD relaxed them, and then, with every mass set to 25 u, melted the middle of the stack at 5000 K, held it at 3200 K for 4.5 ps, cooled it to 1400 K in 9 ps and then to 100 K, and relaxed it. r²SCAN in our DFT code at 500 eV (PAW, Γ point, dipole correction) then relaxed it for up to 12 steps, towards 0.12 eV/Å. Atoms tagged 0 stayed where the potentials put them, and those tagged 2 moved as one body. The undoped stacks' and crystalline oxides' values were calculated beforehand in our DFT code, with the same PAW files. A threshold shift is the vacuum step of a blank, which is the same stack with a layer of HfO₂, less this stack's. The learned potential is poor for open 4f shells, so it melted Y in place of Ho, and only the DFT relaxation tells the two apart. There Ho is trivalent, with its 4f electrons held in the core, so their levels are left out of the gap.", "check_against_measurements": "This method missed its check: for six elements, differences between mean shifts were 0.32 V off, where 0.25 was allowed and predicting no change gives 0.44. That supports a large change's direction, and not its size. The other quantities are unchecked. No measured shift was compared for Ho. No measured shift was compared for Lu.", "limits": "There is no silicon channel, gate metal or fixed charge, and the layer was put at the interface by hand. The potentials have no explicit long-range electrostatics. PET-MAD's energies favour large dipoles more than r²SCAN's do, so it probably exaggerates differences between layers. The slab's free faces can set its gap. The melt's height is fixed by an assumed volume for each oxide, which the added thickness mostly repeats.", "note": "This is one small glass. Its step scatters from glass to glass by 0.6 to 1.2 V, depending on the layer, so only the mean of many is a prediction. A state's shares are as our DFT code divides it among the atoms, and another division would give other shares.", "caution": "Some of these results are doubtful; see the notes after them.", "zero_of_the_shifts": "The blank only adds HfO₂ to HfO₂, which should shift nothing, yet its vacuum step lies 0.26 ± 0.05 V from that of the stack with no layer, for an unknown cause. So the zero of these shifts is unsure by about that much, and those from the blank were mostly more negative than the measured ones. This layer's mean shift is negative from the blank and positive from the stack with no layer, so the calculation doesn't show which way it moves a threshold.", "threshold_shift_of_all_cells_V": {"mean": -0.136, "standard_error": 0.077, "cells": 128, "mean_from_the_stack_with_no_layer": 0.129}, "r2SCAN": {"vacuum_step_hafnia_less_silica_eV": -1.19, "slab_gap_eV": 4.229, "highest_filled_state_shares": {"O": 0.88, "Si": 0.01, "Hf": 0.01, "Ho": 0.0, "Lu": 0.1}, "lowest_empty_state_shares": {"O": 0.39, "Si": 0.0, "Hf": 0.61, "Ho": 0.0, "Lu": 0.0}, "threshold_shift_V": 0.643, "largest_force_left_eV_per_angstrom": 0.087, "dopants": {"Ho": {"effective_coordination_number": 5.33, "oxygen_bond_angstrom": 2.249, "share_of_its_oxygens_on_Si": 0.42, "share_of_its_oxygens_on_Hf": 0.58}, "Lu": {"effective_coordination_number": 5.24, "oxygen_bond_angstrom": 2.219, "share_of_its_oxygens_on_Si": 0.52, "share_of_its_oxygens_on_Hf": 0.56}}, "Si_O_Si_bridges": 38, "oxygens_on_one_Si": 20, "O_O_bonds": 0}, "structure_from_the_learned_potentials": {"cell_angstrom": [10.5, 10.5, 29.0], "elements": "O O Si Si O O O O O Si O O O Si Si Si O O Si O Si O O Si O Si O Si O O O O O O O Si Si O Si O Si Si Si O O O Si Si O Si O O O O Si O O Si O O O O O O Si O O O O O Si O Hf O O O O Hf Hf Hf O O O O O Hf O Hf O Hf O O O O Hf Hf O O Hf O O O Hf Hf Hf O O O O Hf O O Hf O O Hf Hf O O O O O O O O Hf O Hf O O O O Hf O O O Hf Hf O Hf O O Hf O O Ho O O O O O Lu Lu O O Lu Lu O Ho O O O Lu Lu", "tags": "01011100010100111110101100111011011000000010000101000001101110110101001122121222111121212111222212121112122211222112112212211112111212212221121211111111111111111111", "positions_angstrom": [[4.548, 9.423, 6.338], [9.843, 3.631, 9.335], [1.286, 8.733, 8.947], [9.524, 4.488, 10.662], [3.779, 2.099, 10.991], [4.992, 0.141, 12.251], [8.358, 1.677, 8.509], [8.595, 7.397, 7.802], [8.01, 4.345, 7.614], [4.248, 5.425, 10.08], [7.079, 8.586, 5.849], [1.176, 1.842, 11.16], [4.397, 6.359, 8.725], [4.321, 5.8, 7.229], [6.495, 10.152, 12.551], [4.34, 1.607, 12.426], [8.882, 8.5, 10.03], [5.534, 2.573, 12.907], [8.98, 4.451, 14.837], [0.946, 1.65, 8.491], [9.372, 7.242, 9.215], [2.76, 8.645, 8.26], [5.954, 1.502, 9.732], [3.358, 4.45, 14.521], [8.089, 6.135, 5.622], [7.242, 4.876, 6.269], [7.336, 0.372, 13.685], [4.622, 2.434, 9.677], [7.365, 10.129, 11.199], [6.336, 0.711, 5.367], [4.94, 6.104, 11.393], [2.74, 5.021, 10.526], [6.229, 2.314, 7.406], [0.735, 0.096, 13.835], [7.707, 3.606, 14.354], [0.662, 1.818, 6.88], [0.393, 9.435, 6.273], [3.767, 2.085, 8.34], [6.037, 2.273, 5.808], [2.039, 2.406, 6.304], [8.977, 3.139, 8.077], [6.831, 1.205, 8.406], [0.692, 0.865, 10.012], [0.237, 0.528, 5.974], [6.647, 10.227, 7.786], [4.456, 2.57, 5.668], [3.451, 2.866, 6.923], [8.881, 9.586, 11.197], [1.895, 8.942, 5.831], [1.826, 5.124, 11.882], [9.952, 2.892, 6.795], [6.951, 3.549, 5.297], [3.434, 4.455, 7.205], [9.718, 8.455, 5.679], [8.378, 7.651, 6.214], [5.063, 4.021, 9.808], [0.368, 4.478, 11.605], [3.227, 8.516, 6.686], [9.739, 0.346, 10.633], [1.375, 8.478, 15.263], [3.126, 1.462, 13.494], [3.613, 6.975, 6.358], [4.605, 3.536, 15.082], [2.469, 4.113, 13.124], [6.135, 9.835, 6.288], [9.059, 5.947, 10.105], [0.512, 7.299, 9.124], [9.002, 4.511, 16.519], [0.296, 9.447, 7.886], [5.799, 5.492, 6.663], [5.426, 9.217, 16.222], [1.446, 9.837, 10.125], [1.39, 0.585, 22.174], [5.225, 9.339, 21.694], [6.475, 7.713, 20.022], [0.022, 0.588, 23.646], [1.259, 7.638, 20.012], [9.227, 2.334, 23.274], [1.389, 7.585, 22.172], [9.227, 9.333, 23.276], [6.092, 9.45, 17.74], [0.591, 2.508, 17.809], [4.245, 5.108, 18.119], [4.053, 7.495, 19.192], [5.27, 7.588, 23.652], [4.703, 7.235, 13.081], [8.082, 0.584, 23.702], [4.332, 3.482, 17.134], [2.502, 2.335, 21.89], [0.232, 5.9, 19.569], [6.87, 5.965, 17.955], [1.81, 0.653, 16.244], [0.023, 7.588, 23.647], [8.082, 4.085, 23.701], [3.974, 9.333, 23.278], [6.639, 7.585, 22.179], [6.332, 0.377, 19.953], [10.475, 5.84, 21.689], [2.07, 0.78, 18.171], [7.75, 2.335, 21.89], [3.952, 8.57, 16.276], [8.688, 9.807, 18.564], [7.927, 7.675, 14.126], [1.39, 4.085, 22.173], [5.068, 9.281, 19.632], [8.081, 7.584, 23.703], [5.27, 0.587, 23.651], [7.751, 5.836, 21.889], [9.356, 4.476, 19.173], [5.417, 6.009, 19.493], [7.753, 9.334, 21.89], [5.271, 4.087, 23.653], [3.974, 5.834, 23.279], [1.065, 5.809, 17.704], [9.376, 7.353, 19.074], [3.975, 2.334, 23.279], [7.591, 4.108, 18.281], [9.038, 5.942, 14.216], [10.475, 9.339, 21.69], [5.224, 5.84, 21.695], [3.83, 5.96, 14.332], [0.022, 4.086, 23.645], [2.829, 4.086, 23.701], [3.315, 8.669, 13.242], [6.492, 8.158, 15.631], [10.281, 2.624, 19.662], [6.52, 4.272, 19.959], [6.639, 0.584, 22.179], [0.752, 0.691, 19.863], [3.363, 2.239, 18.19], [6.303, 8.583, 12.98], [2.83, 0.584, 23.701], [10.301, 9.132, 19.55], [10.475, 2.34, 21.688], [2.503, 9.335, 21.886], [8.429, 2.206, 19.0], [9.226, 5.835, 23.275], [6.638, 4.085, 22.179], [5.223, 2.34, 21.695], [0.582, 4.121, 16.685], [3.391, 9.963, 18.796], [2.829, 7.584, 23.7], [7.368, 0.765, 18.165], [2.502, 5.835, 21.888], [8.058, 0.885, 16.324], [6.609, 4.4, 12.534], [6.259, 2.752, 17.344], [9.262, 8.742, 12.609], [6.49, 6.267, 13.644], [0.857, 9.349, 17.88], [5.139, 0.162, 15.531], [10.434, 9.938, 15.82], [6.629, 1.804, 14.985], [1.728, 6.616, 12.363], [8.324, 3.894, 11.501], [1.102, 8.433, 13.181], [1.087, 2.09, 13.167], [10.438, 3.637, 14.711], [2.47, 7.765, 17.656], [1.158, 4.082, 20.095], [8.996, 8.296, 15.77], [2.422, 4.182, 15.859], [7.862, 7.891, 17.592], [3.014, 10.14, 14.803]]}, "structure_after_r2SCAN": {"cell_angstrom": [10.5, 10.5, 29.0], "elements": "O O Si Si O O O O O Si O O O Si Si Si O O Si O Si O O Si O Si O Si O O O O O O O Si Si O Si O Si Si Si O O O Si Si O Si O O O O Si O O Si O O O O O O Si O O O O O Si O Hf O O O O Hf Hf Hf O O O O O Hf O Hf O Hf O O O O Hf Hf O O Hf O O O Hf Hf Hf O O O O Hf O O Hf O O Hf Hf O O O O O O O O Hf O Hf O O O O Hf O O O Hf Hf O Hf O O Hf O O Ho O O O O O Lu Lu O O Lu Lu O Ho O O O Lu Lu", "tags": "01011100010100111110101100111011011000000010000101000001101110110101001122121222111121212111222212121112122211222112112212211112111212212221121211111111111111111111", "positions_angstrom": [[4.548, 9.423, 6.338], [9.795, 3.654, 9.359], [1.286, 8.733, 8.947], [9.456, 4.552, 10.654], [3.739, 2.305, 10.941], [4.972, 0.444, 12.209], [8.358, 1.677, 8.509], [8.595, 7.397, 7.802], [8.01, 4.345, 7.614], [4.223, 5.494, 10.089], [7.079, 8.586, 5.849], [1.207, 1.91, 11.101], [4.397, 6.359, 8.725], [4.321, 5.8, 7.229], [6.483, 10.44, 12.401], [4.32, 1.912, 12.384], [8.901, 8.58, 10.009], [5.534, 2.872, 12.823], [8.935, 4.884, 14.714], [0.946, 1.65, 8.491], [9.37, 7.296, 9.214], [2.76, 8.645, 8.26], [5.942, 1.571, 9.714], [3.298, 4.885, 14.408], [8.089, 6.135, 5.622], [7.242, 4.876, 6.269], [7.367, 0.669, 13.505], [4.633, 2.524, 9.642], [7.33, 10.303, 11.034], [6.336, 0.711, 5.367], [4.887, 6.23, 11.392], [2.682, 5.189, 10.476], [6.229, 2.314, 7.406], [0.642, 0.406, 13.654], [7.681, 3.987, 14.274], [0.662, 1.818, 6.88], [0.393, 9.435, 6.273], [3.767, 2.085, 8.34], [6.037, 2.273, 5.808], [2.039, 2.406, 6.304], [8.977, 3.139, 8.077], [6.831, 1.205, 8.406], [0.714, 0.901, 9.994], [0.237, 0.528, 5.974], [6.647, 10.227, 7.786], [4.456, 2.57, 5.668], [3.451, 2.866, 6.923], [8.84, 9.734, 11.11], [1.895, 8.942, 5.831], [1.729, 5.363, 11.792], [9.952, 2.892, 6.795], [6.951, 3.549, 5.297], [3.434, 4.455, 7.205], [9.718, 8.455, 5.679], [8.378, 7.651, 6.214], [5.06, 4.114, 9.784], [0.33, 4.553, 11.573], [3.227, 8.516, 6.686], [9.736, 0.456, 10.562], [1.272, 8.912, 15.242], [3.082, 1.838, 13.418], [3.613, 6.975, 6.358], [4.616, 4.065, 14.892], [2.43, 4.455, 13.047], [6.135, 9.835, 6.288], [9.014, 6.013, 10.097], [0.512, 7.299, 9.124], [8.938, 5.039, 16.376], [0.296, 9.447, 7.886], [5.799, 5.492, 6.663], [5.309, 9.744, 16.056], [1.424, 9.852, 10.123], [1.234, 1.285, 21.972], [5.069, 10.04, 21.492], [6.318, 8.382, 19.815], [-0.134, 1.289, 23.444], [1.133, 8.323, 19.808], [9.071, 3.035, 23.072], [1.233, 8.285, 21.97], [9.071, 10.034, 23.074], [5.93, 10.07, 17.566], [0.591, 3.156, 17.66], [4.218, 5.514, 18.014], [3.937, 8.066, 18.913], [5.114, 8.288, 23.451], [4.629, 7.569, 12.968], [7.926, 1.285, 23.5], [4.314, 3.949, 16.952], [2.346, 3.035, 21.688], [0.128, 6.568, 19.366], [6.772, 6.574, 17.791], [1.644, 1.206, 15.997], [-0.134, 8.288, 23.445], [7.926, 4.786, 23.499], [3.818, 10.034, 23.076], [6.482, 8.286, 21.977], [6.118, 1.044, 19.73], [10.319, 6.541, 21.487], [1.903, 1.373, 17.925], [7.594, 3.036, 21.688], [3.833, 9.116, 16.123], [8.461, 10.408, 18.562], [7.813, 8.042, 14.055], [1.234, 4.786, 21.971], [4.875, 9.897, 19.419], [7.925, 8.284, 23.501], [5.114, 1.287, 23.449], [7.595, 6.536, 21.688], [9.258, 5.12, 18.994], [5.294, 6.622, 19.291], [7.596, 10.035, 21.688], [5.114, 4.787, 23.451], [3.818, 6.535, 23.077], [0.988, 6.457, 17.513], [9.259, 7.989, 18.904], [3.819, 3.034, 23.078], [7.504, 4.72, 18.112], [8.954, 6.342, 14.02], [10.319, 10.04, 21.488], [5.068, 6.54, 21.493], [3.623, 6.432, 14.23], [-0.134, 4.787, 23.443], [2.673, 4.786, 23.499], [3.194, 8.981, 13.121], [6.366, 8.664, 15.515], [10.199, 3.284, 19.472], [6.449, 4.911, 19.793], [6.483, 1.284, 21.977], [0.654, 1.35, 19.69], [3.402, 2.62, 17.939], [6.246, 8.881, 12.837], [2.674, 1.285, 23.499], [10.14, 9.796, 19.387], [10.319, 3.04, 21.486], [2.347, 10.036, 21.684], [8.366, 2.818, 18.802], [9.07, 6.535, 23.073], [6.482, 4.786, 21.977], [5.067, 3.041, 21.493], [0.55, 4.744, 16.528], [3.147, 10.461, 18.563], [2.673, 8.285, 23.498], [7.234, 1.394, 18.032], [2.346, 6.536, 21.686], [8.077, 1.243, 16.195], [6.551, 4.735, 12.513], [6.265, 3.259, 17.142], [9.163, 8.987, 12.568], [6.347, 6.604, 13.652], [0.61, 10.034, 17.676], [5.059, 0.658, 15.297], [10.22, 10.451, 15.628], [6.668, 2.134, 14.808], [1.513, 6.869, 12.185], [8.247, 4.037, 11.526], [1.012, 8.678, 13.152], [1.032, 2.417, 13.046], [10.408, 4.127, 14.603], [2.258, 8.466, 17.472], [1.056, 4.766, 19.904], [8.879, 8.722, 15.666], [2.403, 4.594, 15.762], [7.696, 8.516, 17.503], [2.879, 10.539, 14.66]]}, "notes_on_the_results": {"known_limit": "Where our DFT code holds a lanthanide's 4f shell in the core, it uses pslibrary's PAW files with an added f projector. That projector was set by agreement with VASP, so a repeat in VASP isn't wholly independent. "}, "run_times": ["melt and quench of 2 cells with the learned potential PET-MAD, 64 runs (164 atoms): 2,231 to 6,120 s each on 4 vCPUs (AMD EPYC, Intel Xeon).", "r²SCAN relaxation in our DFT code, 128 runs (164 atoms): 119 to 1,340 s each on 16 vCPUs (AMD EPYC, Intel Xeon).", "HSE06 single point in our DFT code, 4 runs (164 atoms): 562 to 1,025 s each on 16 vCPUs (AMD EPYC, Intel Xeon)."]}